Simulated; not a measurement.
{"material": "amorphous Ga₇₉Ge₂₁ oxide", "family": "amorphous oxide semiconductors", "design": {"base": "Ga", "second": "Ge", "second_percent": 21, "third": null, "third_percent": 0, "fourth": null, "fourth_percent": 0}, "nominal_atomic_percent": {"Ga": 30.33, "Ge": 8.06, "O": 61.61}, "method": "One cell of this glass, which learned potentials quenched from the melt and DFT then relaxed. One cell's values scatter about the glass's. Springs kept the hot anions from pairing. So fast a quench leaves more disorder than a real glass has, and the composition may really crystallise or unmix. VASP then calculated the cells in r²SCAN+rVV10 at one k-point, without spin. A cell counts as relaxed if no force is over 0.15 eV/Å. A learned potential proposes how the ions follow a strain or a field, and directions in which it slides are pinned. That can leave one cell's modulus a fifth too high. The moduli are Voigt's averages, an upper bound. Neighbours are counted within 1.32 times the cation's usual distance to its three nearest anions, and their means are over the cations. The mean bond length averages each kind of bond's median. The formation energy is from the elements' crystals and molecules, whose runs had their own cutoff and k-meshes, with no correction. The electrons' responses are plain r²SCAN's. The spectrum is of independent electrons on a finer mesh, with the empty bands raised by HSE06's shift. Tauc's line is fitted where α is 30,000 to 200,000 per cm, and no gap is given where it ends well below the cells' lowest transitions. The index is at 633 nm, from ε∞ in a finite field, with that spectrum's dispersion.", "check_against_measurements": {"summary": "Against measurements on dense films and bulk glasses of oxides and oxynitrides, this method's mean error, and its root-mean-square error in a change, were: density 1% low and 5% (45 cases); Young's modulus 18% low and 21% (29 cases); index 1% high and 3% (34 cases); dielectric constant κ 3% low and 37% (76 cases); Tauc gap 13% low and 23% (31 cases, and 1 with no value). Over amorphous materials of all sorts, they were 1% high and 2% for 50 bond lengths, and 1% high and 13% for 53 coordination numbers. No formation energy or thermal conductivity was compared.", "properties": {"density": {"bar": "met", "least_change_taken_as_resolved": "12%"}, "Young's modulus": {"bar": "missed, with an error in a change of 21% (23% among films), against a bar of 11% and 64% for predicting no change", "least_change_taken_as_resolved": "26%"}, "refractive index": {"bar": "missed, with an error in a change of 4.1% among films, against a bar of 3.5% and 19% for predicting no change", "least_change_taken_as_resolved": "7%"}, "dielectric constant κ": {"bar": "missed, with an error in a change of 37% (45% among films), against a bar of 15% and 90% for predicting no change", "least_change_taken_as_resolved": "57%"}, "mean bond length": {"bar": "missed, with an error in a change of 2.7% among films, against a bar of 2% and 22% for predicting no change", "least_change_taken_as_resolved": "4%"}, "mean coordination number": {"bar": "missed, with an error in a change of 13% (15% among films), against a bar of 10% and 69% for predicting no change", "least_change_taken_as_resolved": "17%"}}}, "atoms_in_the_cell": {"Ga": 30, "Ge": 8, "O": 61}, "density_g_per_cm3": 4.855, "youngs_modulus_gpa": 82.555, "mean_coordination": 4.447, "mean_bond_length_angstrom": 1.866, "formation_energy_ev_per_atom": -1.893, "static_dielectric_constant": 10.169, "refractive_index": 1.843, "bulk_modulus_gpa": 70.735, "shear_modulus_gpa": 31.619, "electronic_dielectric_constant": 3.302, "hse06_gap_between_levels_at_gamma_ev": 2.945, "failures": [], "structure_from_the_learned_potential": {"cubic_cell_side_angstrom": 10.816, "positions_angstrom": {"Ga": [[4.934, 6.124, 6.384], [10.393, 8.066, 0.379], [8.143, 2.618, 1.41], [9.314, 1.318, 4.166], [5.126, 3.288, 10.721], [1.999, 6.943, 1.846], [7.051, 10.713, 3.299], [1.517, 2.171, 7.593], [1.427, 10.055, 1.577], [2.228, 2.322, 0.88], [9.958, 3.884, 8.225], [2.473, 5.42, 5.003], [2.909, 8.234, 4.181], [0.062, 4.75, 0.602], [7.147, 1.314, 9.345], [5.883, 2.891, 3.123], [9.879, 6.226, 5.972], [7.042, 7.957, 0.927], [3.878, 0.272, 3.174], [5.981, 5.992, 3.356], [5.671, 8.778, 5.376], [0.237, 0.616, 9.772], [5.799, 9.092, 8.814], [10.768, 3.426, 5.265], [6.861, 4.378, 8.49], [8.819, 10.597, 0.914], [4.355, 0.146, 10.736], [8.885, 6.304, 9.428], [8.885, 9.204, 5.39], [1.819, 7.574, 6.782]], "Ge": [[4.705, 6.596, 0.277], [8.73, 4.699, 3.198], [2.195, 9.19, 9.316], [4.259, 2.849, 6.274], [0.922, 10.523, 5.171], [9.18, 9.145, 8.542], [2.02, 2.149, 4.013], [7.652, 1.931, 6.477]], "O": [[1.784, 8.613, 2.716], [9.745, 9.625, 6.982], [4.542, 4.962, 10.64], [6.029, 2.784, 6.228], [3.356, 7.08, 5.841], [5.108, 4.424, 3.549], [8.383, 1.487, 10.79], [2.135, 7.688, 8.492], [7.285, 9.684, 1.605], [9.285, 2.357, 5.745], [9.518, 10.355, 9.825], [0.236, 2.23, 8.946], [3.866, 4.58, 6.003], [2.792, 6.435, 3.46], [9.822, 4.872, 4.559], [0.328, 6.518, 1.213], [6.318, 2.979, 1.286], [9.251, 7.532, 5.004], [5.208, 8.795, 7.102], [10.236, 4.916, 9.752], [3.325, 2.391, 7.678], [1.028, 0.895, 0.647], [3.81, 1.953, 10.745], [7.794, 3.196, 3.409], [4.322, 9.455, 4.181], [8.645, 7.375, 0.363], [10.256, 9.588, 1.522], [10.139, 7.786, 9.219], [1.624, 3.981, 0.902], [3.852, 9.685, 9.496], [7.589, 8.532, 8.605], [3.628, 1.859, 4.929], [5.586, 1.026, 3.076], [3.47, 10.419, 1.471], [5.741, 7.82, 10.304], [6.041, 10.727, 9.956], [10.107, 10.403, 4.513], [1.177, 1.205, 6.013], [7.768, 6.063, 2.944], [7.513, 0.657, 7.683], [1.698, 9.02, 5.577], [5.768, 6.932, 4.93], [0.141, 2.204, 3.748], [7.215, 9.277, 4.488], [9.439, 4.024, 1.673], [7.606, 0.876, 4.934], [7.531, 5.227, 9.928], [5.831, 5.655, 7.787], [1.911, 0.224, 3.729], [5.643, 6.984, 1.805], [1.397, 10.596, 8.605], [3.014, 2.105, 2.547], [0.544, 3.716, 6.986], [8.209, 3.189, 7.862], [8.541, 0.946, 2.46], [3.121, 7.189, 0.469], [0.948, 6.228, 5.927], [9.229, 5.624, 7.541], [1.699, 3.83, 4.543], [1.29, 8.99, 10.807], [6.05, 2.813, 9.234]]}}, "structure_relaxed_by_dft": {"cubic_cell_side_angstrom": 10.767, "positions_angstrom": {"Ga": [[4.911, 6.315, 6.541], [10.338, 8.027, 0.387], [8.059, 2.651, 1.361], [9.295, 1.357, 4.095], [5.058, 3.26, 10.603], [2.004, 6.913, 1.848], [7.031, 10.67, 3.268], [1.562, 2.205, 7.577], [1.385, 10.018, 1.599], [2.22, 2.314, 0.883], [9.939, 3.844, 8.212], [2.541, 5.415, 5.002], [2.872, 8.203, 4.199], [0.068, 4.737, 0.615], [7.146, 1.303, 9.242], [5.764, 2.858, 3.079], [9.802, 6.188, 5.938], [7.006, 7.857, 1.016], [3.857, 0.234, 3.121], [5.842, 5.932, 3.369], [5.648, 8.716, 5.324], [0.259, 0.589, 9.727], [5.795, 8.975, 8.793], [10.751, 3.449, 5.217], [6.858, 4.323, 8.445], [8.751, 10.566, 0.881], [4.365, 0.12, 10.663], [8.819, 6.256, 9.395], [8.864, 9.183, 5.345], [1.726, 7.542, 6.776]], "Ge": [[4.649, 6.554, 0.257], [8.635, 4.718, 3.163], [2.207, 9.092, 9.293], [4.294, 2.925, 6.286], [0.916, 10.514, 5.172], [9.163, 9.092, 8.473], [2.072, 2.168, 4.015], [7.64, 1.914, 6.42]], "O": [[1.746, 8.577, 2.735], [9.766, 9.59, 6.926], [4.425, 4.922, 10.58], [6.069, 2.85, 6.213], [3.29, 7.099, 5.83], [4.955, 4.371, 3.529], [8.347, 1.506, 10.699], [2.157, 7.578, 8.475], [7.242, 9.62, 1.61], [9.25, 2.391, 5.69], [9.46, 10.309, 9.756], [0.283, 2.229, 8.939], [3.898, 4.657, 6.081], [2.852, 6.411, 3.431], [9.747, 4.866, 4.509], [0.313, 6.495, 1.249], [6.22, 2.939, 1.241], [9.239, 7.514, 4.944], [5.215, 8.464, 7.082], [10.238, 4.924, 9.697], [3.369, 2.408, 7.686], [0.997, 0.901, 0.672], [3.756, 1.906, 10.643], [7.684, 3.221, 3.357], [4.295, 9.421, 4.185], [8.591, 7.334, 0.336], [10.176, 9.553, 1.527], [10.115, 7.734, 9.158], [1.638, 3.986, 0.951], [3.876, 9.596, 9.413], [7.58, 8.44, 8.478], [3.674, 1.931, 4.936], [5.551, 0.99, 3.043], [3.444, 10.33, 1.428], [5.76, 7.729, 10.265], [6.063, 10.637, 9.89], [10.07, 10.39, 4.462], [1.2, 1.255, 5.988], [7.645, 6.075, 2.911], [7.456, 0.589, 7.579], [1.668, 9.01, 5.592], [5.72, 6.877, 4.935], [0.186, 2.225, 3.699], [7.187, 9.239, 4.474], [9.37, 4.038, 1.651], [7.588, 0.887, 4.875], [7.53, 5.09, 9.946], [5.812, 5.654, 7.88], [1.934, 0.24, 3.732], [5.527, 6.945, 1.82], [1.415, 10.501, 8.559], [3.058, 2.089, 2.531], [0.564, 3.723, 6.957], [8.217, 3.071, 7.899], [8.496, 0.979, 2.408], [3.078, 7.208, 0.425], [0.919, 6.184, 5.883], [9.114, 5.558, 7.499], [1.733, 3.854, 4.509], [1.261, 8.964, 0.002], [5.984, 2.759, 9.126]]}}, "run_times": ["melt and quench on the learned potential PET-MAD-S 1.6 (with VASP's single points, to correct its pressure), 6 runs (99 atoms): 2,611 to 7,047 s each on 16 vCPUs (AMD EPYC).", "r²SCAN+rVV10 relaxation in VASP, 6 runs (99 atoms): 948 to 2,431 s each on 16 vCPUs (AMD EPYC, Intel Xeon).", "r²SCAN response to a field in VASP, 4 runs (99 atoms): 2,115 to 3,716 s each on 16 vCPUs (AMD EPYC).", "r²SCAN+rVV10 force constants in VASP, 4 runs (99 atoms): 1,141 to 1,632 s each on 16 vCPUs (AMD EPYC).", "r²SCAN+rVV10 elastic constants in VASP, 6 runs (99 atoms): 1,339 to 2,789 s each on 16 vCPUs (AMD EPYC, Intel Xeon).", "HSE06 levels in VASP, 4 runs (99 atoms): 268 to 425 s each on 16 vCPUs (AMD EPYC).", "r²SCAN optical spectrum in VASP, 4 runs (99 atoms): 1,278 to 2,394 s each on 16 vCPUs (AMD EPYC, Intel Xeon)."]}